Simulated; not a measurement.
{"formula": "LiAgNp2O2Te2", "space_group": "P-4m2", "property": "orbital make-up of the electronic states", "method": {"name": "r²SCAN, with Löwdin's projections of the states", "program": "our DFT code", "known_error": "In our tests on 61 crystals, our DFT code and VASP agreed within 0.05 eV on a centre and 1 point on a share nine times in ten, but another choice of orbitals often changes a share by 10 to 60% of itself, and typically moves a centre by 0.1 eV, or by 0.3 for an early metal's d and 0.7 for a metal's p."}, "notes": ["Our DFT code projects the states on free atoms' orbitals, made orthogonal by Löwdin's method, and our own script averages over energy, so counts and shares are approximate.", "A shell's centre is the mean energy of the middle 80% of its filled states, over all its element's atoms, and its marks are the means around their 10% and 90% points. Its count includes its share of the bonds, so a formally empty shell has one too.", "What a shell has below the lowest energy that is counted, as in the 2s bands of N, O and F, is left out, so its count can be short.", "Energies are from the valence-band top, and states are counted down to −12 eV, or −17 for Te 5s. A shell may have gaps between its marks, so its centre is a mean and needn't be a level. Weight in a distant band can pull a mark far out, and the centre too.", "In reality the 5f states of Np are much changed by spin–orbit coupling and by correlation, which are left out, so their figures are only a rough guide.", "The shares of the highest filled and the lowest empty state are means over any states that are degenerate with them. Those within 0.3 eV can differ, since a flatter band nearby can outweigh that state.", "The rest of the states lies in shells that aren't named, such as most elements' outer s, or in no orbital, as between the atoms. Most metals' empty p shells aren't projected on, so their neighbours' counts and shares take in part of that weight.", "The d shell of Np is wide enough to take in part of the neighbours' states, so its weight in the filled states can be too high.", "These states are calculated without spin–orbit coupling, which would split Te 5p.", "The remaining notes are on the crystal's structure and ground state.", "A partly filled 5f shell has several states in r²SCAN, and a calculation can end in one that is up to 0.1 eV per atom above the lowest, with another gap and another ranking of the magnetic orders.", "The ground state's moments on neptunium are the spins alone, without the orbital moments that spin–orbit coupling brings. The real moments on neptunium, and their order, may be quite different, or they may vanish.", "r²SCAN puts the filled 5f levels of neptunium too high and the empty ones too low, so the real gap may be much wider than r²SCAN's.", "With spin–orbit coupling a gap in r²SCAN is usually too narrow, so it needn't be nearer the real one than the gap without.", "r²SCAN can choose the wrong magnetic order, or give one to a crystal that really has none."], "caution": "The crystal's structure or ground state is in some doubt; see the notes after the results.", "structure": {"cell": {"a": 4.138, "c": 9.802}, "sites": [["Li", "1a", 0, 0, 0], ["Ag", "1b", 0.5, 0.5, 0], ["Np", "2g", 0, 0.5, 0.3803], ["O", "1c", 0.5, 0.5, 0.5], ["O", "1d", 0, 0, 0.5], ["Te", "2g", 0, 0.5, 0.8046]], "relaxed_in": "r²SCAN", "starting_structure": "a calculated one from the Open Quantum Materials Database"}, "values": {"filled_shells": {"Ag 4d": {"electrons_per_atom": 9.9, "centre_eV": -5.05, "lower_mark_eV": -5.5, "upper_mark_eV": -3.4}, "Np 6d": {"electrons_per_atom": 1.5, "centre_eV": -4.64, "lower_mark_eV": -8.1, "upper_mark_eV": -1.5}, "Np 5f": {"electrons_per_atom": 4.2, "centre_eV": -0.47, "lower_mark_eV": -2.5, "upper_mark_eV": -0.2}, "O 2p": {"electrons_per_atom": 4.7, "centre_eV": -4.88, "lower_mark_eV": -5.8, "upper_mark_eV": -3.6}, "Te 5s": {"electrons_per_atom": 1.7, "centre_eV": -11.66, "lower_mark_eV": -12.0, "upper_mark_eV": -9.6}, "Te 5p": {"electrons_per_atom": 4.8, "centre_eV": -3.07, "lower_mark_eV": -5.4, "upper_mark_eV": -1.5}}, "shares_within_0.3_eV_of_the_valence_band_top_percent": {"Np 5f": 87, "O 2p": 5, "Np 6d": 3, "Te 5p": 3, "the rest": 1}, "shares_within_0.3_eV_of_the_conduction_band_bottom_percent": {"Np 5f": 75, "Np 6d": 11, "Te 5p": 1, "O 2p": 1, "Te 5s": 1, "the rest": 9}, "shares_of_the_highest_filled_state_percent": {"Np 5f": 82, "O 2p": 8, "Np 6d": 5, "Te 5p": 4}, "shares_of_the_lowest_empty_state_percent": {"Np 6d": 37, "Np 5f": 27, "Te 5s": 3, "O 2p": 3, "Te 5p": 2, "Ag 4d": 1, "the rest": 27}}, "ground_state": {"method": "r²SCAN", "program": "our DFT code", "energy_above_hull_meV_per_atom": 13, "magnetic_order": "antiferromagnetic"}, "notes_on_the_results": {"notes": ["The remaining notes are on the crystal's structure and ground state.", "The ground state's band edges weren't searched for again with spin–orbit coupling, so its gap with that may be too wide."]}, "run_times": {"this_property": ["Our DFT code, r²SCAN single point with density of states (32 atoms, 45 k-points, 360-point k-mesh for the density of states, spin-polarised): 11 min on 16 vCPUs (Intel Xeon)."]}}